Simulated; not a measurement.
{"formula": "InVF6", "space_group": "Fm-3m", "property": "magnetocrystalline anisotropy and orbital moments", "method": {"name": "r²SCAN with spin–orbit coupling, by second variation with a local stand-in for r²SCAN's exchange–correlation kernel in the spins' response", "program": "dft", "known_error": "On insulators with first-row d³ or high-spin d⁵ ions in our tests, it missed the measured anisotropy by up to 0.35 meV per magnetic atom."}, "notes": ["These values belong to the calculated collinear order, which may well not be the real one, and another order would have others.", "The finest k-mesh has 2,744 points, with 80 empty bands and a smearing of 0.1 eV.", "By its cubic symmetry the crystal has no anisotropy of second order.", "The remaining notes are on the crystal's structure and ground state.", "In our tests on five chlorides and bromides, the gap in r²SCAN with a U was up to 1.5 eV too narrow. We have tested no fluoride, whose gap may be several eV too narrow.", "r²SCAN+U can choose the wrong magnetic order, or give one to a crystal that really has none."], "caution": "Some of these results are doubtful; see the notes after them.", "values": {"anisotropy_constant_MJ_per_m3": null}, "structure": {"cell": {"a": 8.011}, "sites": [["In", "4a", 0, 0, 0], ["V", "4b", 0.5, 0.5, 0.5], ["F", "24e", 0.258, 0, 0]], "relaxed_in": "r²SCAN+U (U = 1 eV on V)", "starting_structure": "a calculated one from the Alexandria database"}, "ground_state": {"method": "r²SCAN+U", "program": "dft", "energy_above_hull_meV_per_atom": 24, "magnetic_order": "ferromagnetic", "kind_of_order_is_decided_in_this_method": false}, "notes_on_the_results": {"notes": ["The cell in which it was calculated lacks the crystal's cubic symmetry, so the constant below is only that cell's error, and isn't given as a value.", "None of the figures below is given as a value, since r²SCAN loses the gap that the crystal has in its ground state.", "Spin–orbit coupling is added to the collinear state by second variation. In r²SCAN the spin moments within atomic spheres are V 1.56 μB. This calculation leaves out the U, so its moments and gap differ from the ground state's. The net spin moment gives μ₀M = 0.18 T.", "The spins come out lying in the plane at right angles to [111]. Along [111] they cost 0.0135 meV per magnetic atom more, so K = −0.0169 MJ/m³, to within about 0.0201 from the k-points and their smearing.", "Orbital moments within atomic spheres, in second variation, with the spins along [111] and then along [1 −1 0], and positive where parallel to the atom's spin: V −0.142 and −0.144 μB.", "The remaining notes are on the crystal's structure and ground state.", "The magnetic order is undecided, since the lowest states are too close to rank with confidence.", "The gap depends on the order: in r²SCAN+U and on the same k-points, another state, with opposed spins and no net moment, has a gap that is 0.10 eV wider."]}, "run_times": {"this_property": ["r²SCAN single point with force-theorem magnetic anisotropy, 2 runs (8 atoms, spin-polarised): 19 s (4×4×4 k-mesh) and 44 s (7×7×7 k-mesh) on 4 vCPUs (AMD EPYC).", "r²SCAN single point with force-theorem magnetic anisotropy (8 atoms, 7×7×7 k-mesh, 14×14×14 k-mesh for the non-self-consistent bands, spin-polarised): 52 s on 16 vCPUs (AMD EPYC).", "pymatgen, Ewald sums of magnetic dipoles: 1 s on 4 vCPUs (Intel Xeon).", "Together these used 18 vCPU-minutes."]}}